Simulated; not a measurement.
{"fragment": "Si2H6", "formula": "Si2H6", "covered_by": "Ti*, 24 in the cell, or 17.6 a nm²", "face": "C54-TiSi₂(111)", "about": "Part of a network of reactions for the thermal atomic layer deposition of TiSi2 on itself. The slab was cut from the crystal at rev-vdW-DF2's lattice (a = 4.805, b = 8.267, c = 8.541 Å), and is 6.9 Å thick, with its lowest 42% of atoms held and Si outermost. In rev-vdW-DF2 it had the lowest surface energy of 26 endings of 9 low-index faces that aren't polar, each in its smallest cell, at chemical potentials midway between those of the film's equilibria with its two neighbouring solids. In rev-vdW-DF2's tests of this slab with Cl, CO and an adatom, a finer k-mesh than the energies' moved an energy of adsorption by up to 0.01 eV (1.1%), a wider cell (where the site was the same) by 0.006 eV (0.5%), and more held layers by 0.04 eV (3.5%), where the percentages are of those energies' mean size. The film is taken to be this form of the crystal, though it may grow in another, or be amorphous.", "method": "Plane-wave PAW DFT in our DFT code. rev-vdW-DF2 made the structures and vibrations, from starts that learned potentials proposed, and r²SCAN+rVV10, optB88-vdW and RPBE are single points on those structures. optB88-vdW is close kin to rev-vdW-DF2, so their agreement shows little. RPBE has no dispersion, so it binds large fragments too weakly, to the slab and to each other. A star marks what is adsorbed. Energies are electronic, with no zero-point energy unless they say so. PET-MAD ran with D3 dispersion. The slab is Ti24Si48, with its lowest 30 atoms held, in a cell of 1.36 nm² by 27.5 Å, with a dipole correction. Its k-mesh is 2×2 shifted for structures and 3×3 for energies, which are extrapolated from a Gaussian smearing of 0.2 eV. Each energy had a search for lower electronic states. rev-vdW-DF2's also tested for a magnet, and the other methods have spin only where it found one. In a bond or a structure the slab's atoms are marked (s) and the layer's (l), and z is from the slab's highest atom under the layer alone. Atoms count as bonded within 1.22 times the sum of their covalent radii plus 0.1 Å, and hollows of different stacking aren't told apart. The layer serves as the surface. Its atoms stay near their places in the lowest arrangement found in which all touch the slab, and none of the slab's moves by over about 1.8 Å. Each energy is taken against that layer alone. Whatever the equation names is added to the whole layer. Whether such a layer would form, or last at a process's temperature, isn't tested here.", "the_layer_alone_in_rev-vdW-DF2": {"copies_by_their_bonds": {"Ti to 2 Si": 6, "Ti to 1 Si": 6, "Ti to 4 Si and 2 Ti": 6, "Ti to 3 Si and 1 Ti": 6}, "contacts_of_bonding_length_between_copies": {"Ti–Ti": 78}, "it_rebuilds_the_face": "It moves atoms of the slab by up to about 0.9 Å."}, "known_errors": ["Against 9 binding energies of H, O and small molecules on Ru, Rh and Ir, derived from measurements, the mean absolute error was 0.33 eV (29% of the mean size) in rev-vdW-DF2, 0.49 (43%) in r²SCAN+rVV10, 0.33 (29%) in optB88-vdW and 0.29 (25%) in RPBE. In rev-vdW-DF2, all of them were too strong. RPBE's error is mostly that of NH₃ and two alkanes, which it binds too weakly or not at all. In rev-vdW-DF2, 7 differences between them of over 0.2 eV (0.61 on average) were 25% off, and 100% had the right sign. So rev-vdW-DF2 missed our pass mark (0.2 eV and 25%, with differences under 50% off and 85% right in sign). Trends between faces are barely tested. No measured case had a halogen, a precursor or a large ligand, or was on Mo or a compound.", "That check is of clean faces. Among spectators only two values were checked, water's binding among O on Ru and CO's barrier to burning among O on Rh (with 0.44 of a layer, against the measured 0.5), and the mean absolute error was 0.18 eV (20% of the mean size) in rev-vdW-DF2, 0.33 (37%) in r²SCAN+rVV10, 0.18 (21%) in optB88-vdW and 0.27 (30%) in RPBE. These are too few for a pass.", "A lower arrangement may exist. A fragment that is no step's reactant has seldom had such a start.", "Of 161 random states and tops on covered faces, a search twice as long from another seed found one lower by over 0.1 eV for 29 (18%), by 1.12 eV at most, and only a higher one for 25. It found one for 1 of the 2 that had none.", "In 14 random cases with no spin in the narrower cells, VASP's r²SCAN+rVV10 gave the saddles' heights over their two ends within 0.008 eV of this program's on average (1.0% of their mean size), and 0.04 eV at worst."], "search": "The learned potential PET-MAD relaxed 40 starts. The starts brought the free molecule down onto the layer, so a lower form may lie behind a barrier. Another learned potential relaxed the lowest again, with more starts. DFT relaxed 4 of the proposed structures.", "outcome": "No minimum was found in which it and the layer both stay whole. In rev-vdW-DF2 the lowest of the starts that broke gave SiH2* + 4 H* + Si*.", "run_times": ["a search for a fragment's layers with the learned potential PET-MAD (104 atoms): 3,936 s on 16 vCPUs (AMD EPYC).", "anneals by molecular dynamics, and relaxations with a learned potential, and not DFT (96 atoms): 111 s on one shared H100.", "relaxations with a learned potential, and not DFT, 2 runs (96 to 104 atoms): 1 to 30 s each on one shared H100.", "rev-vdW-DF2 relaxation of a slab in our DFT code, 8 runs (96 to 104 atoms): 233 to 6,050 s each on 16 vCPUs (AMD EPYC, Intel Xeon).", "rev-vdW-DF2 single point on a slab in our DFT code, with a search for lower electronic states, 3 runs (96 atoms): 186 to 1,286 s each on 16 vCPUs (AMD EPYC).", "a search for a fragment's poses with the learned potential PET-MAD (104 atoms): 491 s on 16 vCPUs (Intel Xeon).", "r²SCAN+rVV10 single point on a slab in our DFT code, with a search for lower electronic states (96 atoms): 538 s on 16 vCPUs (AMD EPYC).", "optB88-vdW single point on a slab in our DFT code, with a search for lower electronic states (96 atoms): 367 s on 16 vCPUs (AMD EPYC).", "RPBE single point on a slab in our DFT code, with a search for lower electronic states (96 atoms): 251 s on 16 vCPUs (AMD EPYC)."]}